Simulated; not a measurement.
{"formula": "CeAg2SnBr8", "space_group": "P2/m", "property": "Bader charges", "method": {"name": "r²SCAN+rVV10, with Bader's analysis of the density", "program": "our DFT code", "known_error": "In our tests on over 100 crystals, our DFT code's and VASP's mean charges of an element differed by 0.01 e in the median, and by about 0.3 e at most, in perchlorates, where our DFT code's match a calculation with all the electrons."}, "notes": ["Sites are numbered by element in the order of the structure's list, and are given only where an element's atoms differ by 0.05 e or more.", "A Bader charge is not an oxidation state: in a salt it's usually smaller, and in an alloy it also counts how the atoms share the space.", "Our own script averages the atoms' charges, and gives any maximum of the density on a bond between two like atoms of a non-metal or metalloid to those atoms.", "Electrons between the atoms, as in an electride, count as an atom's unless the density has a maximum there.", "The values leave out spin–orbit coupling.", "The remaining notes are on the crystal's structure and ground state.", "r²SCAN leaves the 4f electron of trivalent Ce at the Fermi level, which can make an insulator a metal. A partly filled 4f shell has several states in r²SCAN, and a calculation can end in one that is up to 0.1 eV per atom above the lowest.", "Without a U, r²SCAN+rVV10 can turn an insulating oxide or halide with moments into a metal.", "r²SCAN+rVV10 can give a metal moments that are too large, or that the real one lacks, and can choose the wrong order."], "caution": "The crystal's structure or ground state is in some doubt; see the notes after the results.", "values": {"mean_charges_e": {"Ag": 0.57, "Ce": 2.0, "Sn": 1.33, "Br": -0.56}, "charges_of_unlike_sites_e": {"Br1": -0.59, "Br2": -0.48, "Br3": -0.58}, "mean_basin_volumes_Å3": {"Ag": 19.9, "Ce": 20.4, "Sn": 20.4, "Br": 36.3}}, "structure": {"cell": {"a": 6.472, "b": 8.454, "c": 6.824, "beta": 93.1}, "sites": [["Ag", "2i", 0, 0.2558, 0], ["Ce", "1g", 0.5, 0, 0.5], ["Sn", "1h", 0.5, 0.5, 0.5], ["Br", "2m", 0.2361, 0, 0.1538], ["Br", "2n", 0.2302, 0.5, 0.168], ["Br", "4o", 0.2584, 0.2515, 0.6616]], "relaxed_in": "r²SCAN+rVV10", "starting_structure": "a calculated one from the Alexandria database"}, "ground_state": {"method": "r²SCAN+rVV10", "program": "our DFT code", "energy_above_hull_meV_per_atom": 74, "magnetic_order": "ferromagnetic", "kind_of_order_is_decided_in_this_method": false}, "notes_on_the_results": {"notes": ["The remaining notes are on the crystal's structure and ground state.", "The magnetic order is undecided, since the lowest states are too close to rank with confidence.", "The ground state's Fermi level lies about 0.3 eV below a gap of about 0.6 eV, with 1 hole between them for every 12 atoms."]}, "run_times": {"this_property": ["Our DFT code, r²SCAN+rVV10 single point with Bader charges (12 atoms, 240 k-points, spin-polarised): 3.8 min on 16 vCPUs (Intel Xeon)."]}}